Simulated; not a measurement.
{"property": "binding of a point defect to a dislocation", "host": "InP", "host_structure": "zinc-blende", "dislocation": "30° Shockley partial", "burgers_vector": "1/6⟨112⟩, 2.41 Å long", "line": "⟨110⟩", "glide_plane": "{111}", "core": "In core", "form": "glide set, with its core atoms paired along the line", "defect": "Cu in place of In", "series": ["Substitutes for In, and its vacancy, at the 30° Shockley partial (In core) in InP, by defect", "Cu in place of In at the dislocations of InP, by dislocation"], "definition": "The defect's energy in the perfect crystal less that at its best place found at the core, each over the same cell without it, so that a positive value means attraction. The defect is defined by the atoms added and removed, and may take any shape. The main value has the Fermi level 65% of the way up each method's own gap, which is about as near to the middle as the clean cores stay neutral in HSE06, and on each side the charge that HSE06 makes stable there, among those found. The cores' own bands keep their filling.", "cell": "A periodic cell of 576 atoms, 16.7 Å long along the line, has two straight dislocations of opposite sign, joined by a ribbon of intrinsic stacking fault. Each lies 20 Å from the nearest other, and the cell was strained to cancel its mean stress, except along the line. The two cores are chemically unlike, and can carry opposite charges, which shifts each one's electrostatic potential. One dislocation takes the defect.", "method": "Plane-wave PAW DFT in our DFT code, at 0 K, with no vibrations or spin–orbit coupling. Every run has a cutoff of 330 eV (the middle of its fade, and below the program's default for many elements) and Gaussian smearing of 0.01 eV. r²SCAN relaxed the structures, at its own lattice. The values in HSE06 and a dielectric-dependent r²SCAN hybrid (10.3% exact exchange, which is 1/ε∞ in r²SCAN) are single points on those. Each supercell's energy follows our DFT code's search for lower electronic states, magnetic ones included. The reference is a perfect supercell of 576 atoms with the same length along the line. Forces are under 0.02 eV/Å, at the k-point (¼, ¼, ¼). Charged cells have Kumagai and Oba's correction, with r²SCAN's static permittivity (a mean of 12.7), and the two cells are aligned by the potential at the atoms farthest from the cores. A charge counts only where our own test finds its carriers bound to the defect, and not spread through the cell or along a core. A carrier that only a hybrid's own relaxation would trap is missed.", "search": "At the core the learned potential PET-MAD made 62 relaxations, from unlike sites and from random leaps. At each charge of the main search another learned potential relaxed 42 starts. DFT relaxed 16 structures: the lowest of those and some sites picked for their strain or bonding, and at other charges its own lowest and some with a bond opened, and some for their likeness to the crystal's best. The perfect crystal was searched likewise, with 7 in DFT.", "known_errors": "This kind of calculation missed its small check against measurements. In Si, r²SCAN binds neutral O 44% and neutral B 90% more strongly than measured, and neutral Au 53% more weakly, though measurements average over sites. A weaker check of sites, mostly against images of nitride alloys, passed with 9 of 10: in eight cases in GaN, AlN and diamond (four from one experiment) r²SCAN puts the solute on the observed side of the core, as its size alone would, and in GaN it picks the dislocation that gathers more Al, but not the one that gathers more Mg. Binding energies in other hosts, and the charge levels, are unchecked. In 15 repeats, a cell with 1.8 times the atoms changed r²SCAN's binding by 0.025 eV (3%) on average, and by up to 0.08 eV (20%) for a charged dopant in GaAs. In 5, a longer line changed it by 0.016 eV (1%) on average. In 29 random cases, two searches from different seeds, one twice as wide and neither with exchanges of atoms, gave main values within 0.05 eV in 25. For a vacancy and an interstitial in SiC they differed by 0.6 and 0.7 eV (19 and 66%). In 6 cases the energy at some charge differed by over 0.1 eV, so the other charges and the levels are less sure. On 67 bindings in 14 semiconductors, r²SCAN in VASP differed by 0.024 eV (2%) on average, and at most by 0.18 eV (43%), for Cu in InP. That leaves out five in which VASP ended in another spin state, and those in which it gave no value. In 58 tests of r²SCAN, PBEsol and RPBE on small cells, these settings gave forces within 0.5% of those at 600 eV with the default cores.", "charge": {"at_the_core": 0, "in_the_perfect_crystal": -2}, "binding_energy_eV": {"r²SCAN": 1.27, "HSE06": 1.51, "dielectric-dependent r²SCAN hybrid": 1.29}, "by_charge": {"+3": {"r²SCAN at the core": "3 P at 2.23–2.27 Å, 1.0 μB, but not stable while the clean core is neutral, so the core itself may hold these carriers", "r²SCAN in the perfect crystal": "not calculated"}, "+2": {"r²SCAN at the core": "3 P at 2.23–2.24 Å, 0.0 μB, but not stable while the clean core is neutral, so the core itself may hold these carriers", "r²SCAN in the perfect crystal": "leaves holes in a band"}, "+1": {"r²SCAN at the core": "3 P at 2.23–2.24 Å, 1.0 μB, but not stable while the clean core is neutral, so the core itself may hold these carriers", "r²SCAN in the perfect crystal": "4 P at 2.32–2.33 Å, 3.0 μB"}, "0": {"r²SCAN at the core": "3 P at 2.23–2.24 Å, 0.0 μB", "r²SCAN in the perfect crystal": "4 P at 2.31–2.34 Å, 2.0 μB", "binding_eV": {"r²SCAN": 1.9, "HSE06": 2.41}}, "−1": {"r²SCAN at the core": "not calculated", "r²SCAN in the perfect crystal": "4 P at 2.33 Å, 1.0 μB"}, "−2": {"r²SCAN at the core": "leaves electrons in a band", "r²SCAN in the perfect crystal": "4 P at 2.31 Å, 0.0 μB"}}, "charge_levels": {"about": "Transitions between the charges that count, in eV above the perfect crystal's valence edge, so with no shallow, hydrogen-like ones. HSE06 has only the charges that r²SCAN makes stable in or near its gap, at the core or in the crystal. The core's are given only within the window in which the clean core stays neutral, as judged by the clean array's bands and by opening a bond to trap two carriers.", "r²SCAN": {"crystal's_gap": 1.03, "in_the_perfect_crystal": {"0/−1": 0.2, "−1/−2": 0.51}, "window": [0.56, 1.01], "at_the_core": "none found", "binding_eV_with_the_Fermi_level_at_the_window's_ends": [1.49, 0.59]}, "HSE06": {"crystal's_gap": 1.36, "in_the_perfect_crystal": {"0/−1": 0.21, "−1/−2": 0.65}, "window": [0.83, 1.33], "at_the_core": "none found", "binding_eV_with_the_Fermi_level_at_the_window's_ends": [1.61, 0.61]}}, "by_place": {"about": "r²SCAN's binding at each unlike place that it relaxed, with the charge 0 there and in the perfect crystal.", "columns": ["x from the core's middle (Å)", "y", "the clean site's volume (% over the crystal's)", "nearest atoms", "binding (eV)"], "rows": [[0.1, 0.8, 5.0, "3 P at 2.23–2.24 Å, with 0 μB, for 2 in the crystal", 1.9], [0.1, 0.8, 4.2, "3 P at 2.23 Å, with 0 μB, for 2 in the crystal", 1.9], [-1.1, 4.1, -4.1, "4 P at 2.29–2.32 Å, with 0 μB, for 2 in the crystal", 1.32], [-10.2, -9.7, 0.1, "4 P at 2.31 Å, with 0 μB, for 2 in the crystal", "between the dislocations"]]}, "structures_in_r²SCAN": {"about": "Of the main states. Atoms are given in Å from the guest, with z along the line, and at the core y normal to {111}. The crystal's nearest neighbours are 2.56 Å apart. A Löwdin charge depends on its basis, and suits only a comparison of the two places.", "clean_core": {"period_ang": 8.35, "in_8.35_ang_of_line": {"rings_of_3_4_5_or_7_atoms": {"5": 3}, "atoms_without_their_four_usual_neighbours": {"In bonded to 1 In and 3 P": 2}}, "shortest_and_longest_bonds_ang": {"In–P": [2.51, 2.65], "In–In": [2.8, 2.8]}, "least_and_greatest_bond_angle_deg": [89, 128]}, "at_the_core": {"ang_from_the_core's_middle": 0.8, "side": "the extra half-plane's (compressed)", "clean_site's_Voronoi_volume_percent_over_the_crystal's": 5.0, "clean_site's_neighbours": {"In": 1, "P": 3}, "electron's_potential_energy_at_the_clean_site_over_the_far_atoms'_eV": 0.58, "nearest_atoms": "3 P at 2.23–2.24 Å", "ang_off_its_site": 0.65, "host_atoms_that_moved_over_0.3_bonds": 0, "Lowdin_charge_e": 0.69, "moment_added_to_the_cell_muB": 0.0, "atoms": ["Cu 0.00 0.00 0.00", "P -1.92 -1.03 0.48", "P 0.02 2.23 0.02", "P 1.91 -1.04 -0.53", "In 3.28 -0.26 1.48", "In -3.21 -0.26 -1.63", "In -1.13 3.17 -2.01", "In -1.18 3.21 2.00", "In 2.33 3.20 -0.20", "In -0.04 -0.03 4.05", "In -1.87 -3.56 0.72", "In 1.86 -3.57 -0.88", "In -3.39 -0.27 2.38", "In 3.36 -0.27 -2.45", "P 2.15 -1.14 3.66", "P -2.06 -1.07 -3.78", "P -3.51 2.28 -1.87", "P 3.54 2.29 1.84"]}, "in_the_perfect_crystal": {"nearest_atoms": "4 P at 2.31 Å", "ang_off_its_site": 0.0, "host_atoms_that_moved_over_0.3_bonds": 0, "Lowdin_charge_e": 0.76, "moment_added_to_the_cell_muB": 0.0, "charge_correction_eV": 0.22, "atoms": ["Cu 0.00 0.00 0.00", "P -2.18 -0.77 0.00", "P 1.09 -0.77 -1.89", "P 0.00 2.31 0.00", "P 1.09 -0.77 1.89", "In -2.39 -3.29 0.00", "In -3.54 -0.03 -2.00", "In -3.54 -0.03 2.00", "In -1.15 3.35 2.00", "In -1.15 3.35 -2.00", "In 1.20 -3.29 -2.07", "In 1.20 -3.29 2.07", "In 2.31 3.35 0.00", "In 3.50 -0.03 2.07", "In 3.50 -0.03 -2.07", "In 0.05 -0.03 -4.08", "In 0.05 -0.03 4.08"]}}, "run_times": ["r²SCAN relaxation of the host alone in the dipole's cell, with a search for lower electronic states, in our DFT code (576 atoms): 53 s on one H100.", "a search of a defect's sites and shapes, with the learned potential PET-MAD, 2 runs (576 atoms): 194 to 211 s each on 16 vCPUs (AMD EPYC).", "r²SCAN relaxation of the defect in the dipole's cell, with a search for lower electronic states, in our DFT code, 16 runs (576 atoms): 70 to 200 s each on one H100.", "relaxations with a learned potential, and not DFT, 10 runs (576 atoms): 4 to 9 s each on one shared H100.", "r²SCAN relaxation of the host after the guest has left, in the dipole's cell, with a search for lower electronic states, in our DFT code, 2 runs (576 atoms): 64 to 76 s each on one H100.", "HSE06 single point of the defect in the dipole's cell, with a search for lower electronic states, in our DFT code, 4 runs (576 atoms): 142 to 173 s each on one H100.", "HSE06 single point of the host alone in the dipole's cell, with a search for lower electronic states, in our DFT code (576 atoms): 116 s on one H100.", "r²SCAN relaxation of carriers that the clean core traps, in the dipole's cell, with a search for lower electronic states, in our DFT code, 2 runs (576 atoms): 49 to 128 s each on one H200.", "HSE06 single point of carriers that the clean core traps, in the dipole's cell, with a search for lower electronic states, in our DFT code (576 atoms): 108 s on one H200.", "dielectric-dependent r²SCAN hybrid single point of the defect in the dipole's cell, with a search for lower electronic states, in our DFT code (576 atoms): 169 s on one H100.", "dielectric-dependent r²SCAN hybrid single point of the host alone in the dipole's cell, with a search for lower electronic states, in our DFT code (576 atoms): 146 s on one H200.", "r²SCAN relaxation of the host alone in the perfect supercell, with a search for lower electronic states, in our DFT code (576 atoms): 46 s on one H100.", "r²SCAN relaxation of the defect in the perfect supercell, with a search for lower electronic states, in our DFT code, 7 runs (576 atoms): 73 to 548 s each on one H100.", "HSE06 single point of the defect in the perfect supercell, with a search for lower electronic states, in our DFT code, 4 runs (576 atoms): 151 to 304 s each on one H100.", "HSE06 single point of the host alone in the perfect supercell, with a search for lower electronic states, in our DFT code (576 atoms): 111 s on one H200.", "dielectric-dependent r²SCAN hybrid single point of the defect in the perfect supercell, with a search for lower electronic states, in our DFT code (576 atoms): 174 s on one H100.", "dielectric-dependent r²SCAN hybrid single point of the host alone in the perfect supercell, with a search for lower electronic states, in our DFT code (576 atoms): 148 s on one H200."]}